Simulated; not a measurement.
{"formula": "BaFeNpO5", "space_group": "C2/c", "property": "relaxed structure and formation energy", "method": {"name": "r²SCAN+U (U = 2.5 eV on Fe)", "program": "dft", "known_error": "On oxides and halides with a U in our tests, it missed measured formation enthalpies by 0.03 eV per atom and volumes by 1% on average."}, "notes": ["A learned potential took the relaxation's first steps, and DFT finished it. No distortion of lower symmetry was looked for, except any that an order of spins or orbitals brings, so the crystal may be unstable against one.", "The values with spin–orbit coupling rest on a further run, with no atom moved and the spins started along c. All the others leave it out. With Pa to Cm we haven't tested the coupling's effect on the formation energy against measurement, and it can differ much between functionals and between programs.", "The hull is built from a list of measured and predicted phases of these elements, in the same method. Most of those were relaxed by a learned potential and then loosely by DFT, which in a few left the potential's cell as it was.", "The energies of the metals with a U, and of O₂, F₂ and Cl₂, each have a shift that is fitted to measured formation enthalpies.", "A label such as O1 counts that element's sites, in the structure's order.", "The formation energy is relative to bcc Ba, Fe's fitted energy, α-Np and O₂'s fitted energy.", "Our list of phases has no other structure of this formula, so none was compared.", "A partly filled 5f shell has several states in r²SCAN, and a calculation can end in one that is up to 0.1 eV per atom above the lowest, with another gap and another ranking of the magnetic orders.", "The moments on neptunium are the spins alone, without the orbital moment, which opposes the spin and is usually as large or larger. The real moments on neptunium, and their order, may be quite different, or they may vanish.", "Neptunium has no stable isotope, so this crystal is radioactive.", "With spin–orbit coupling a gap in r²SCAN+U is usually too narrow, so it needn't be nearer the real one than the gap without.", "r²SCAN+U can choose the wrong magnetic order, or give one to a crystal that really has none."], "caution": "Some of these results are doubtful; see the notes after them.", "values": {"formation_energy_eV_per_atom": -2.842, "energy_above_hull_meV_per_atom": 92, "band_gap_eV": 0.76, "gap_is_direct": false, "least_direct_gap_eV": 1.15, "density_g_per_cm3": 6.58, "volume_Å3_per_atom": 16.09, "magnetic_order": "ferromagnetic", "kind_of_order_is_decided_in_this_method": true, "net_moment_μB_per_formula_unit": 5.0, "formation_energy_with_spin_orbit_eV_per_atom": -2.877, "band_gap_with_spin_orbit_eV": 0.65, "dimensions_of_bonding": 3, "is_polar": false, "nearest_neighbours_Å": {"Fe–O": 1.99, "Np–O": 2.04, "Ba–O": 2.63}, "neighbours": {"Ba": "9 O (7 at 2.63 to 2.90 and 2 at 3.59 Å) and 1 Fe at 3.55 Å [2 more O at 3.99 Å]", "Fe": "4 O (2 at 1.99 and 2 at 2.01 Å) [FeO₄ tetrahedron, angles 98 to 124°]", "Np": "6 O (2 at 2.04, 2 at 2.06 and 2 at 2.10 Å) [NpO₆ octahedron, angles 87 to 93°]", "O1": "2 Np at 2.10 Å (144° apart) and 1 Ba at 2.63 Å", "O2": "1 Fe at 1.99 Å, 1 Np at 2.06 Å and 2 Ba at 2.73 and 2.90 Å", "O3": "1 Fe at 2.01 Å, 1 Np at 2.04 Å and 2 Ba at 2.69 and 3.59 Å"}, "shortest_distances_of_other_pairs_Å": {"Ba–Np": 3.73, "Fe–Np": 3.73, "Np–Np": 4.0}, "lowest_mixture_of_other_formulas": [{"formula": "BaNpO4", "space_group": "Pbcm", "share_of_atoms": 0.3, "formation_energy_eV_per_atom": -3.384, "structure_is_from": "the Materials Project"}, {"formula": "BaFe4O7", "space_group": "P6_3/m", "share_of_atoms": 0.3, "formation_energy_eV_per_atom": -1.986, "structure_is_from": "the Materials Project"}, {"formula": "Ba2FeNpO6", "space_group": "I4/mmm", "share_of_atoms": 0.25, "formation_energy_eV_per_atom": -3.017, "structure_is_by_analogy": true}, {"formula": "NpO2", "space_group": "Fm-3m", "share_of_atoms": 0.15, "formation_energy_eV_per_atom": -3.787, "structure_is_from": "the Materials Project"}], "energy_above_that_mixture_meV_per_atom": 92}, "structure": {"cell": {"a": 6.916, "b": 9.981, "c": 7.995, "beta": 111.11}, "sites": [["Ba", "4e", 0, 0.3291, 0.25], ["Fe", "4e", 0, 0.6844, 0.25], ["Np", "4a", 0, 0, 0], ["O", "4e", 0, 0.0656, 0.25], ["O", "8f", 0.08, 0.1933, 0.5895], ["O", "8f", 0.1949, 0.4479, 0.917]], "relaxed_in": "r²SCAN+U (U = 2.5 eV on Fe)", "before_relaxation": {"source": "a calculated one from the Alexandria database", "space_group": "C2/c", "cell": {"a": 7.162, "b": 10.072, "c": 8.106, "beta": 112.91}, "sites": [["Ba", "4e", 0, 0.3269, 0.25], ["Fe", "4e", 0, 0.6864, 0.25], ["Np", "4a", 0, 0, 0], ["O", "4e", 0, 0.0623, 0.25], ["O", "8f", 0.0806, 0.1937, 0.5882], ["O", "8f", 0.201, 0.4489, 0.9107]]}}, "notes_on_the_results": {"notes": ["Through its 9 O, Ba shares edges with 4 Ba, 3 Fe and 4 Np, and corners with 2 Fe and 2 Np. Through its 4 O, Fe shares edges with 3 Ba, and corners with 2 Ba and 4 Np. Through its 6 O, Np shares edges with 4 Ba, and corners with 2 Ba, 4 Fe and 2 Np (Np–O–Np 144°).", "Occupations of the d shells' natural orbitals, out of 1 for each spin, with U = 2.5 eV on Fe: Fe, majority 1.00, 0.99 × 3, 0.98 and minority 0.95, 0.13, 0.07 × 2, 0.06.", "The electrons with a U may settle in several states, and this is the lowest that a search found in this cell.", "The band gap runs from the top of the valence bands at a point near k = (0.2, 0, −0.45) in the minority spin to the bottom of the conduction bands at Γ in the other. The least direct gap within one spin lies at Γ. r²SCAN puts the filled 5f levels of neptunium too high and the empty ones too low, so the real gap may be much wider than r²SCAN's, as it was by 1.5 to 2 eV in our tests of three dioxides. Here k is in the reciprocal axes of the conventional cell."]}, "run_times": {"relaxation_and_ground_state": ["The learned potential PET-OMat, first guess at the structure, which DFT may not use (16 atoms): 9 s on 4 vCPUs (Intel Xeon).", "r²SCAN+U single point, 10 runs (16 atoms): from 20 s (48 k-points, light settings) to 86 s (4×4×4 k-mesh, spin-polarised, light settings) on 4 vCPUs (Intel Xeon), summing to 11 min.", "r²SCAN+U single point, 20 runs (spin-polarised): from 39 s (16 atoms, 48 k-points, light settings) to 11 min (32 atoms, 96 k-points) on 16 vCPUs (Intel Xeon), summing to 47 min.", "r²SCAN+U search for the lowest filling of the orbitals, 2 runs (16 atoms, 12 k-points, spin-polarised, light settings): 56 s to 3.1 min each on 4 vCPUs (Intel Xeon).", "r²SCAN+U relaxation, 3 runs (spin-polarised): from 1.7 min (16 atoms, 84 k-points, 2 steps) to 24 min (32 atoms, 45 k-points, 6 steps) on 16 vCPUs (Intel Xeon), summing to 33 min.", "r²SCAN+U single point with band energies, 3 runs (16 atoms, spin-polarised): from 28 s (48 k-points, bands at 16 k-points) to 1.8 min (192 k-points, bands at 151 k-points) on 16 vCPUs (Intel Xeon), summing to 3.3 min.", "r²SCAN+U+SOC single point with band energies, 2 runs (16 atoms, 48 k-points): 2.8 min (bands at 16 k-points) and 12 min (with a search for the band edges over many further k-points) on 16 vCPUs (Intel Xeon).", "Together these used 27 vCPU-hours."]}}